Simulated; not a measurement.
{"title": "Infrared bands before and after a step. Next cycle's ligand exchange, on α-cristobalite SiO₂(101) with 4.9 single silanols per nm²: first ZnMe₂ binds at O–H and loses Me as CH₄; then H₂O replaces the grafted group's Me with OH, releasing CH₄; and in this step HfCl₄ binds at the grafted group's O–H and loses Cl as HCl", "sort": "next cycle's ligand exchange", "process": "Steps of this sort occur in a precursor's half-cycle of atomic layer deposition. These molecules and this surface are one of many combinations that were calculated for comparison, and need not be a working process.", "equation": "Zn–O–H* + HfCl₄ → Zn–O–HfCl₃* + HCl", "notation": "A star marks what is bound to the surface. The atoms before a grafted atom count the surface's hydrogens that its ligands have taken, and it may be bonded to more. Me is methyl.", "surface": "α-cristobalite SiO₂(101) with 4.9 single silanols per nm², carrying the product of O–H* + ZnMe₂ → O–ZnMe* + CH₄, and then of O–ZnMe* + H₂O → O–Zn(OH)* + CH₄. Its Zn atom is bonded to one O and one OH of the face's own", "molecules": ["ZnMe₂, dimethylzinc", "H₂O, water", "HfCl₄, hafnium tetrachloride", "HCl, hydrogen chloride"], "series": [{"series": "on α-cristobalite SiO₂(101) with 4.9 single silanols per nm²: first ZnMe₂ binds at O–H and loses Me as CH₄; then H₂O replaces the grafted group's Me with OH, releasing CH₄; and in this step MCl₄ binds at the grafted group's O–H and loses Cl as HCl", "what_changes": "the central atom M", "here": "Hf"}, {"series": "on α-cristobalite SiO₂(101) with 4.9 single silanols per nm²: first ZnMe₂ binds at O–H and loses Me as CH₄; then H₂O replaces the grafted group's Me with OH, releasing CH₄; and in this step HfL₄ binds at the grafted group's O–H and loses L as HL", "what_changes": "the ligand L", "here": "Cl"}, {"series": "on α-cristobalite SiO₂(101) with 4.9 single silanols per nm², at a grafted M–OH: HfCl₄ binds at O–H and loses Cl as HCl", "what_changes": "the hydroxide or amide that is grafted beneath", "here": "Zn(OH)"}], "method": {"structures": "The slab was cut from the bulk crystal, with two sheets of tetrahedra. Its lowest layers are held at the bulk's places, and their cut bonds are capped with H. Its top was annealed with the learned potential PET-MAD-S 1.6, and r²SCAN+rVV10 then chose among several forms. The cell has r²SCAN+rVV10's own lattice constants. A learned potential (or in a few steps a rule) proposed the step's product, and r²SCAN+rVV10 in our DFT code relaxed it and the surface before the step. Lower forms may exist. The periodic cell is 12.86 by 12.86 Å at 99°, with about 10 Å of vacuum along z. For this record each method relaxed all but the 40 held atoms again, in that same cell, by our quasi-Newton optimiser on VASP's forces, to 0.015 eV/Å unless a doubt says otherwise.", "dft": "Plane-wave PAW DFT in VASP 6.6.1, with a cutoff of 520 eV, the Γ point alone, Gaussian smearing of 0.01 eV, a dipole correction, and no spin unless a note says so. A value is r²SCAN+rVV10's unless it names another method.", "vibrations": "Each method's force constants are from central differences of its forces, at ±0.03 Å, or ±0.015 Å for an H on C, N, O, F or another H. Only the atoms whose positions are listed move: the added and the reacting groups, some other groups whose bond to H the step stretches, shortens or turns, and some of the atoms that hold them. The others are held in place, and atoms that a translation of the slab relates share their constants.", "bands": "A band gathers nearby modes with one assignment, and gives their summed intensity and their mean wavenumber, weighted by the intensities of r²SCAN+rVV10's modes. Another method's modes, and those with every moving H replaced by D, are matched by overlap, and left out where that is poor. Modes under 300 cm⁻¹ aren't given, nor the slab's own, nor most that are dark because like groups move out of phase. A band's coupling is the kinetic energy that the held neighbours would have as free masses, as a share of its own. It's stated from 4%, where the band is less sure, and the band is left out from 8%, or from 30% for a ligand's own motion. Some that are given still lie among the slab's own phonons, and would mix with them.", "assignments": "Our code makes the assignments, by each bond's share of the potential energy and the bends' kinetic energies. Shares are rough for bends, and for bonds in a ring or a bridge, so a name with a share under half is unsure too. “On” lists a group's bonded neighbours, and a dash says nothing of a bond's order. Symmetric and antisymmetric compare a bridge's bonds to like atoms, and otherwise the like bonds of the atom that is named first. A skeletal bend changes the directions of the named atom's bonds to heavy atoms. Its share is scaled down above 1100 cm⁻¹, where such motion is mostly recoil. A group is called hydrogen-bonded if its H points towards a C, N, O or F within 2.2 Å, and weakly so within 2.6 Å. Those limits are 2.3 and 2.9 Å for a heavier chalcogen or halogen, and 1.8 and 2.05 Å for a hydride. A force constant is the Cartesian one between the bond's two atoms, along the bond, and not a valence one.", "intensities": "An intensity is the usual double-harmonic one, per mole of cells, for only the named directions of the field. The normal one is from the slope of the whole cell's dipole, so it includes the slab's screening, and is that for a field in the vacuum. That slope is found from the forces in fields of ±0.1 V/Å in PBEsol, and otherwise from the displacements. The in-plane one sums both directions, from PBEsol's Born charges by perturbation theory, with no dipole correction. These are rough on so few k-points, and what their sum misses zero by is taken off the slab's own heavy atoms. ", "anharmonicity": "“With anharmonicity” is an estimate for stretches of H, which takes each bond as a Morse oscillator whose exponent is from DFT's forces at ±0.06 Å, with one exponent for all of a carbon's H. It's rough for hydrogen-bonded groups."}, "known_errors": ["Against 27 measured bands of groups on oxides and nitrides, mostly as powders or films, r²SCAN+rVV10's wavenumbers (with anharmonicity for stretches of H, and otherwise harmonic) are a median 1.5% off, or 27 cm⁻¹, with 11 too high. 25 are within 6%, and the worst is 9% off. Of 24 differences of 20 cm⁻¹ or more between like bands, 19 have the right sign, and their median error is 60%. 2 more measured bands couldn't be matched with a calculated one. 1 hadn't finished, and couldn't turn the verdict. That missed our marks, which were a median of 2.5%, nine in ten within 6%, four signs in five, and differences to 50%.", "Intensities weren't checked on surfaces. In 21 measured bands of 8 small gases, r²SCAN+rVV10's are a median 18% off, and lie between 0.7 and 1.6 times the measured ones, which are themselves unsure by 10 to 20%.", "On 10 structures, letting one more shell of atoms move moved the bands above 1200 cm⁻¹ by a median of under 0.1% (at most 0.9%), and moved or split the lower ones by a median 0.7% (at most 7.4%). The former's intensities of over 10 km/mol changed by a median of under 1% (at most 87%).", "On 10 structures, a cutoff of 800 eV with finer grids (or on a metal a finer k-mesh and semicore shells) moved the bands above 1200 cm⁻¹ by a median 0.4% (at most 0.9%), and moved or split the lower ones by a median 0.2% (at most 2.1%). The former's intensities of over 10 km/mol changed by a median 3% (at most 25%).", "Wavenumbers are unscaled, and are for this one structure at rest, with its periodic images moving in phase. Overtones, Fermi resonances, line widths, temperature, other conformers and sites, and coupling to groups that are held are all left out."], "before_the_step": {"moving_atoms": "ZnSi₆H₆O₇", "modes_given": "20 of 60", "bands": [{"assignment": "O–H stretch of OH on Zn", "at": "O113", "modes": 1, "harmonic_per_cm": {"r²SCAN+rVV10": 3827, "rev-vdW-DF2": 3696, "PBEsol": 3726}, "with_anharmonicity_per_cm": 3640, "harmonic_with_D_per_cm": 2786, "bond_Å": {"r²SCAN+rVV10": 0.96, "rev-vdW-DF2": 0.971, "PBEsol": 0.971}, "force_constant_eV_per_Å2": 50.6}, {"assignment": "O–H stretch of OH on Si", "at": "O107", "modes": 1, "harmonic_per_cm": {"r²SCAN+rVV10": 3786, "rev-vdW-DF2": 3646, "PBEsol": 3624}, "with_anharmonicity_per_cm": 3598, "harmonic_with_D_per_cm": 2757, "bond_Å": {"r²SCAN+rVV10": 0.964, "rev-vdW-DF2": 0.975, "PBEsol": 0.977}, "force_constant_eV_per_Å2": 49.1}, {"assignment": "O–H stretch of weakly hydrogen-bonded OH on Si", "at": "O99 O100", "modes": 2, "harmonic_per_cm": {"r²SCAN+rVV10": 3691, "rev-vdW-DF2": 3534, "PBEsol": 3474}, "range_per_cm": [3681, 3703], "with_anharmonicity_per_cm": 3493, "harmonic_with_D_per_cm": 2688, "bond_Å": {"r²SCAN+rVV10": 0.969, "rev-vdW-DF2": 0.981, "PBEsol": 0.986}, "force_constant_eV_per_Å2": 47.0, "hydrogen_bond": "2.32 Å from H to O"}, {"assignment": "O–H stretch of weakly hydrogen-bonded OH on Si and Zn", "at": "O104", "modes": 1, "harmonic_per_cm": {"r²SCAN+rVV10": 3673, "rev-vdW-DF2": 3527, "PBEsol": 3498}, "with_anharmonicity_per_cm": 3475, "harmonic_with_D_per_cm": 2676, "normal_intensity_km_per_mol": {"r²SCAN+rVV10": 1.1, "rev-vdW-DF2": 0.3, "PBEsol": 0.0}, "bond_Å": {"r²SCAN+rVV10": 0.97, "rev-vdW-DF2": 0.982, "PBEsol": 0.985}, "force_constant_eV_per_Å2": 46.6, "hydrogen_bond": "2.44 Å from H to O"}, {"assignment": "O–H stretch of hydrogen-bonded OH on Si", "at": "O105", "modes": 1, "harmonic_per_cm": {"r²SCAN+rVV10": 2988, "rev-vdW-DF2": 2907, "PBEsol": 2626}, "with_anharmonicity_per_cm": 2655, "harmonic_with_D_per_cm": 2187, "bond_Å": {"r²SCAN+rVV10": 1.002, "rev-vdW-DF2": 1.013, "PBEsol": 1.033}, "force_constant_eV_per_Å2": 32.2, "hydrogen_bond": "1.62 Å from H to O"}, {"assignment": "bend of OH on Si", "at": "O105", "modes": 1, "harmonic_per_cm": {"r²SCAN+rVV10": 1152, "rev-vdW-DF2": 1127, "PBEsol": 1187}, "harmonic_with_D_per_cm": 843}, {"assignment": "Si–O stretch of O on Si and Zn", "at": "O98", "share_percent": 77, "mixed_with": "Zn–O stretch of O on Si and Zn (16%)", "modes": 1, "harmonic_per_cm": {"r²SCAN+rVV10": 1080, "rev-vdW-DF2": 1042, "PBEsol": 1055}, "harmonic_with_D_per_cm": 1079, "bond_Å": {"r²SCAN+rVV10": 1.587, "rev-vdW-DF2": 1.6, "PBEsol": 1.596}, "force_constant_eV_per_Å2": 32.7}, {"assignment": "bend of OH on Si and Zn", "at": "O104", "modes": 1, "harmonic_per_cm": {"r²SCAN+rVV10": 1010, "rev-vdW-DF2": 994, "PBEsol": 996}, "harmonic_with_D_per_cm": 784}, {"assignment": "bend of OH on Si", "at": "O99 O100", "share_percent": 61, "mixed_with": "Si–O stretch of OH on Si (21%); motion of the slab's own bonds (16%)", "modes": 2, "harmonic_per_cm": {"r²SCAN+rVV10": 989, "rev-vdW-DF2": 975, "PBEsol": 992}, "range_per_cm": [980, 996], "by_field_per_cm": {"normal": 981, "in_plane": 989}}, {"assignment": "torsion of OH on Si", "at": "O105", "share_percent": 78, "modes": 1, "harmonic_per_cm": {"r²SCAN+rVV10": 962, "rev-vdW-DF2": 921, "PBEsol": 1021}, "normal_intensity_km_per_mol": {"r²SCAN+rVV10": 0.7, "rev-vdW-DF2": 1.1, "PBEsol": 33}}, {"assignment": "Si–O stretch of OH on Si", "at": "O99 O100 O105 O107", "share_percent": 63, "mixed_with": "bend of OH on Si (18%); motion of the slab's own bonds (17%)", "modes": 5, "harmonic_per_cm": {"r²SCAN+rVV10": 930, "rev-vdW-DF2": 902, "PBEsol": 915}, "range_per_cm": [891, 983], "by_field_per_cm": {"normal": 939, "in_plane": 924}, "harmonic_with_D_per_cm": 916, "bond_Å": {"r²SCAN+rVV10": 1.624, "rev-vdW-DF2": 1.638, "PBEsol": 1.634}, "force_constant_eV_per_Å2": 27.1}, {"assignment": "Si–O stretch of OH on Si and Zn", "at": "O104", "modes": 1, "harmonic_per_cm": {"r²SCAN+rVV10": 864, "rev-vdW-DF2": 833, "PBEsol": 841}, "harmonic_with_D_per_cm": 860, "bond_Å": {"r²SCAN+rVV10": 1.658, "rev-vdW-DF2": 1.672, "PBEsol": 1.67}, "force_constant_eV_per_Å2": 21.8}, {"assignment": "bend of OH on Zn", "at": "O113", "modes": 1, "harmonic_per_cm": {"r²SCAN+rVV10": 791, "rev-vdW-DF2": 790, "PBEsol": 784}, "harmonic_with_D_per_cm": 593}, {"assignment": "Zn–O stretch of OH on Zn", "at": "O113", "share_percent": 55, "mixed_with": "Zn–O stretch of O on Si and Zn (27%)", "coupling_percent": 10, "modes": 1, "harmonic_per_cm": {"r²SCAN+rVV10": 671, "rev-vdW-DF2": 649, "PBEsol": 651}, "harmonic_with_D_per_cm": 658, "normal_intensity_km_per_mol": {"r²SCAN+rVV10": 1.7, "rev-vdW-DF2": 1.4, "PBEsol": 0.1}, "bond_Å": {"r²SCAN+rVV10": 1.807, "rev-vdW-DF2": 1.813, "PBEsol": 1.808}, "force_constant_eV_per_Å2": 17.8}], "strongest_left_out_for_their_coupling": ["torsion of OH on Si", "bend of OH on Si and Zn", "torsion of OH on Zn", "skeletal bend at Si on four O", "Zn–O stretch of O on Si and Zn", "skeletal bend at Zn on three O"], "agreement": "rev-vdW-DF2's wavenumbers lie a mean 2.9% below r²SCAN+rVV10's, and it agrees on the order of 29 of 29 pairs of bands 20 to 200 cm⁻¹ apart. PBEsol's wavenumbers lie a mean 2.3% below r²SCAN+rVV10's, and it agrees on the order of 27 of 29 pairs of bands 20 to 200 cm⁻¹ apart.", "positions_Å": "Si74 1.20 10.63 11.17; Si75 -6.22 17.01 11.13; Si76 -2.48 13.80 11.14; Si81 5.03 12.28 11.45; Si82 1.29 15.51 11.56; Si84 -2.44 18.62 11.49; O98 1.42 11.18 12.64; O99 -5.97 17.69 12.60; O100 -2.24 14.46 12.61; H102 -5.06 17.66 12.91; H103 -1.34 14.40 12.96; O104 4.68 11.57 12.91; O105 0.98 14.87 13.00; O107 -2.80 17.91 12.91; H108 4.84 10.62 12.98; H109 1.73 14.62 13.62; H111 -2.35 17.08 13.13; Zn112 2.60 12.30 13.38; O113 2.84 13.76 14.42; H114 3.75 14.05 14.52"}, "after_the_step": {"moving_atoms": "HfZnSi₆H₅O₇Cl₃", "modes_given": "20 of 69", "bands": [{"assignment": "O–H stretch of OH on Si", "at": "O100", "modes": 1, "harmonic_per_cm": {"r²SCAN+rVV10": 3828, "rev-vdW-DF2": 3699, "PBEsol": 3732}, "with_anharmonicity_per_cm": 3643, "harmonic_with_D_per_cm": 2788, "bond_Å": {"r²SCAN+rVV10": 0.961, "rev-vdW-DF2": 0.972, "PBEsol": 0.971}, "force_constant_eV_per_Å2": 50.1}, {"assignment": "O–H stretch of weakly hydrogen-bonded OH on Si", "at": "O107", "modes": 1, "harmonic_per_cm": {"r²SCAN+rVV10": 3790, "rev-vdW-DF2": 3646, "PBEsol": 3633}, "with_anharmonicity_per_cm": 3599, "harmonic_with_D_per_cm": 2761, "bond_Å": {"r²SCAN+rVV10": 0.963, "rev-vdW-DF2": 0.974, "PBEsol": 0.976}, "force_constant_eV_per_Å2": 49.5, "hydrogen_bond": "2.50 Å from H to O"}, {"assignment": "O–H stretch of OH on Si", "at": "O105", "modes": 1, "harmonic_per_cm": {"r²SCAN+rVV10": 3764, "rev-vdW-DF2": 3644, "PBEsol": 3611}, "with_anharmonicity_per_cm": 3577, "harmonic_with_D_per_cm": 2740, "bond_Å": {"r²SCAN+rVV10": 0.965, "rev-vdW-DF2": 0.975, "PBEsol": 0.978}, "force_constant_eV_per_Å2": 48.1}, {"assignment": "O–H stretch of weakly hydrogen-bonded OH on Si", "at": "O99 O104", "modes": 2, "harmonic_per_cm": {"r²SCAN+rVV10": 3700, "rev-vdW-DF2": 3550, "PBEsol": 3516}, "range_per_cm": [3695, 3706], "by_field_per_cm": {"normal": 3706, "in_plane": 3699}, "with_anharmonicity_per_cm": 3500, "harmonic_with_D_per_cm": 2695, "bond_Å": {"r²SCAN+rVV10": 0.968, "rev-vdW-DF2": 0.979, "PBEsol": 0.983}, "force_constant_eV_per_Å2": 47.1, "hydrogen_bond": "2.38 Å from H to Cl or O"}, {"assignment": "Si–O stretch of O on Si and Zn", "at": "O98", "modes": 1, "harmonic_per_cm": {"r²SCAN+rVV10": 1075, "rev-vdW-DF2": 1037, "PBEsol": 1053}, "harmonic_with_D_per_cm": 1075, "bond_Å": {"r²SCAN+rVV10": 1.587, "rev-vdW-DF2": 1.601, "PBEsol": 1.596}, "force_constant_eV_per_Å2": 32.4}, {"assignment": "bend of OH on Si", "at": "O104 O105", "share_percent": 61, "mixed_with": "Si–O stretch of OH on Si (15%)", "modes": 2, "harmonic_per_cm": {"r²SCAN+rVV10": 972, "rev-vdW-DF2": 953, "PBEsol": 949}}, {"assignment": "Si–O stretch of OH on Si", "at": "O99 O100 O104 O107", "share_percent": 60, "mixed_with": "motion of the slab's own bonds (20%); bend of OH on Si (16%)", "modes": 4, "harmonic_per_cm": {"r²SCAN+rVV10": 942, "rev-vdW-DF2": 917, "PBEsol": 934}, "range_per_cm": [902, 987], "harmonic_with_D_per_cm": 932, "bond_Å": {"r²SCAN+rVV10": 1.624, "rev-vdW-DF2": 1.639, "PBEsol": 1.634}, "force_constant_eV_per_Å2": 27.3}, {"assignment": "Hf–O stretch of O on Hf and Zn", "at": "O113", "share_percent": 41, "mixed_with": "Zn–O stretch of O on Hf and Zn (21%); Si–O stretch of OH on Si (17%)", "modes": 1, "harmonic_per_cm": {"r²SCAN+rVV10": 939, "rev-vdW-DF2": 914, "PBEsol": 918}, "harmonic_with_D_per_cm": 945, "bond_Å": {"r²SCAN+rVV10": 1.846, "rev-vdW-DF2": 1.86, "PBEsol": 1.856}, "force_constant_eV_per_Å2": 32.7}, {"assignment": "bend of OH on Si", "at": "O99 O100 O107", "share_percent": 48, "mixed_with": "Si–O stretch of OH on Si (33%); motion of the slab's own bonds (18%)", "modes": 3, "harmonic_per_cm": {"r²SCAN+rVV10": 905, "rev-vdW-DF2": 887, "PBEsol": 890}, "range_per_cm": [867, 917], "by_field_per_cm": {"normal": 915, "in_plane": 894}}, {"assignment": "Si–O stretch of OH on Si", "at": "O105", "share_percent": 69, "modes": 1, "harmonic_per_cm": {"r²SCAN+rVV10": 875, "rev-vdW-DF2": 848, "PBEsol": 851}, "harmonic_with_D_per_cm": 874, "bond_Å": {"r²SCAN+rVV10": 1.646, "rev-vdW-DF2": 1.657, "PBEsol": 1.652}, "force_constant_eV_per_Å2": 23.5}, {"assignment": "antisymmetric Hf–Cl stretch of Cl on Hf", "at": "Cl118", "coupling_percent": 6, "modes": 1, "harmonic_per_cm": {"r²SCAN+rVV10": 388, "rev-vdW-DF2": 380, "PBEsol": 387}, "harmonic_with_D_per_cm": 387, "bond_Å": {"r²SCAN+rVV10": 2.328, "rev-vdW-DF2": 2.335, "PBEsol": 2.318}, "force_constant_eV_per_Å2": 15.3}, {"assignment": "symmetric Hf–Cl stretch of Cl on Hf", "at": "Cl116", "share_percent": 78, "coupling_percent": 19, "modes": 1, "harmonic_per_cm": {"r²SCAN+rVV10": 364, "rev-vdW-DF2": 357, "PBEsol": 366}, "normal_intensity_km_per_mol": {"r²SCAN+rVV10": 0.6, "rev-vdW-DF2": 3.0, "PBEsol": 0.4}, "bond_Å": {"r²SCAN+rVV10": 2.341, "rev-vdW-DF2": 2.345, "PBEsol": 2.325}, "force_constant_eV_per_Å2": 14.1}, {"assignment": "Hf–Cl stretch of Cl on Hf", "at": "Cl119", "share_percent": 67, "coupling_percent": 24, "modes": 1, "harmonic_per_cm": {"r²SCAN+rVV10": 342, "rev-vdW-DF2": 339, "PBEsol": 345}, "normal_intensity_km_per_mol": {"r²SCAN+rVV10": 1.6, "rev-vdW-DF2": 2.2, "PBEsol": 0.8}, "bond_Å": {"r²SCAN+rVV10": 2.362, "rev-vdW-DF2": 2.37, "PBEsol": 2.359}, "force_constant_eV_per_Å2": 13.0}], "strongest_left_out_for_their_coupling": ["torsion of OH on Si", "Zn–O stretch of O on Si and Zn", "skeletal bend at Zn on two O"], "agreement": "rev-vdW-DF2's wavenumbers lie a mean 2.7% below r²SCAN+rVV10's, and it agrees on the order of 23 of 23 pairs of bands 20 to 200 cm⁻¹ apart. PBEsol's wavenumbers lie a mean 2.0% below r²SCAN+rVV10's, and it agrees on the order of 23 of 23 pairs of bands 20 to 200 cm⁻¹ apart.", "positions_Å": "Si74 1.21 10.65 11.17; Si75 6.60 16.94 11.13; Si76 -2.59 13.77 11.13; Si81 5.02 12.16 11.48; Si82 1.35 15.40 11.48; Si84 10.49 18.59 11.56; O98 1.40 11.37 12.57; O99 6.73 17.69 12.56; O100 -2.49 14.53 12.57; H102 6.21 17.33 13.30; H103 -2.74 14.04 13.36; O104 4.73 11.45 12.92; O105 1.31 14.58 12.91; O107 10.37 17.91 13.02; H108 4.78 10.48 12.95; H109 1.61 15.08 13.68; H111 10.14 16.97 13.05; Zn112 2.50 12.62 13.26; O113 3.44 13.62 14.47; Hf115 4.70 14.66 15.33; Cl116 6.88 14.14 14.67; Cl118 4.40 14.46 17.63; Cl119 4.27 16.88 14.62"}, "difference_spectrum": {"about": "r²SCAN+rVV10's harmonic spectrum of the moving groups alone, after the step less before, for a field along the normal, with Gaussian lines 20 cm⁻¹ wide at half height. These are its largest peaks above 1120 cm⁻¹ that come from the bands given, each as the km/mol of one line of the same height. A band that only shifts makes a loss beside a gain, though one of the two can be too low or too weak to be listed. Gases aren't included. Nor are any groups that were held, whose intensities can change by as much or more, as an adsorbate screens or turns them.", "peaks": [{"per_cm": 3828, "mostly": "O–H stretch of OH on Si"}, {"per_cm": 3797, "mostly": "O–H stretch of weakly hydrogen-bonded OH on Si"}, {"per_cm": 3764, "mostly": "O–H stretch of OH on Si"}, {"per_cm": 3706, "mostly": "O–H stretch of weakly hydrogen-bonded OH on Si"}, {"per_cm": 3680, "mostly": "O–H stretch of weakly hydrogen-bonded OH on Si"}, {"per_cm": 2988, "mostly": "O–H stretch of hydrogen-bonded OH on Si"}, {"per_cm": 1152, "mostly": "bend of OH on Si"}], "held_groups": "By PBEsol's forces in fields of ±0.1 V/Å, and with each bond as a local mode, the held bonds' stretches' summed normal intensity goes from 12 to 14 km/mol for 2 O–H."}, "run_times": ["r²SCAN+rVV10 relaxation in VASP, after a rough warm-up in PBEsol, 2 runs (114 to 117 atoms): 701 to 1,588 s each on 32 vCPUs (AMD EPYC).", "r²SCAN+rVV10 force constants and dipole derivatives by finite differences in VASP, after a rough warm-up in PBEsol, 22 runs (114 to 117 atoms): 1,654 to 12,687 s each on 32 vCPUs (AMD EPYC, Intel Xeon).", "rev-vdW-DF2 relaxation in VASP, after a rough warm-up in PBEsol, 2 runs (114 to 117 atoms): 3,407 to 4,863 s each on 16 vCPUs (AMD EPYC).", "rev-vdW-DF2 force constants and dipole derivatives by finite differences in VASP, after a rough warm-up in PBEsol, 20 runs (114 to 117 atoms): 1,668 to 19,359 s each on 16 vCPUs (AMD EPYC, Intel Xeon).", "PBEsol relaxation in VASP, after a rough warm-up in PBEsol, 2 runs (114 to 117 atoms): 1,449 to 3,605 s each on 16 vCPUs (AMD EPYC).", "PBEsol force constants and dipole derivatives by finite differences in VASP, after a rough warm-up in PBEsol, 20 runs (114 to 117 atoms): 635 to 5,638 s each on 16 vCPUs (AMD EPYC, Intel Xeon).", "PBEsol Born charges by perturbation theory in VASP, after a rough warm-up in PBEsol, 2 runs (114 to 117 atoms): 5,225 to 7,794 s each on 16 vCPUs (AMD EPYC).", "PBEsol forces in two fields along the normal in VASP, after a rough warm-up in PBEsol, 2 runs (114 to 117 atoms): 686 to 774 s each on 16 vCPUs (AMD EPYC)."]}